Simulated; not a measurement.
{"formula": "SrLaGaO4", "space_group": "I4mm", "property": "effective masses", "method": {"name": "r²SCAN without spin–orbit coupling or phonons, as the bare bands' conductivity masses, averaged over each edge's carriers at 300 K", "program": "The DFT code and BoltzTraP2 26.3.1", "known_error": "In our tests against HSE06 with spin–orbit coupling, r²SCAN's mean masses were 8% off for the electrons of 12 semiconductors and 13% off for the holes of nine, which were mostly too light."}, "notes": ["A carrier's mass is the harmonic mean over directions.", "The distance to the next band is the least at one k-point, among the states within 0.1 eV of the edge.", "Coordinates of k are in the reciprocal axes of the conventional cell.", "The remaining notes are on the crystal's structure and ground state.", "The gap in r²SCAN is typically 20 to 30% too narrow, by our tests."], "structure": {"cell": {"a": 3.849, "c": 12.575}, "sites": [["Sr", "2a", 0, 0, 0], ["La", "2a", 0, 0, 0.2836], ["Ga", "2a", 0, 0, 0.6353], ["O", "2a", 0, 0, 0.4739], ["O", "2a", 0, 0, 0.8068], ["O", "4b", 0, 0.5, 0.147]], "relaxed_in": "r²SCAN", "starting_structure": "a calculated one from the Materials Project"}, "values": {"electron_mass_mₑ": 0.72, "electron_masses_by_direction_mₑ": {"in the ab plane": 0.62, "along c": 1.0}, "electron_density_of_states_mass_mₑ": 0.72, "effective_density_of_conduction_states_at_300_K_per_cm3": 1.5e+19, "conduction_bottom_at": "zone-boundary point k = (0, 0, 1)", "distance_to_the_next_conduction_band_eV": 1.27, "hole_mass_mₑ": 2.5, "hole_masses_by_direction_mₑ": {"in the ab plane": 3.2, "along c": 1.8}, "hole_density_of_states_mass_mₑ": 7.7, "effective_density_of_valence_states_at_300_K_per_cm3": 5.3e+20, "valence_top_at": "near k = (0.25, 0.01, 0)", "distance_to_the_next_valence_band_eV": 0.06}, "ground_state": {"method": "r²SCAN", "program": "dft", "energy_above_hull_meV_per_atom": 0, "magnetic_order": "none"}, "run_times": {"this_property": ["r²SCAN single point with band energies, 6 runs (7 atoms, 100 k-points): from 7 s (bands at 1 k-point) to 37 s (bands at 285 k-points) on 4 vCPUs, summing to 1.9 min.", "BoltzTraP2, band interpolation and Boltzmann transport (7 atoms, 6 bands, 559 irreducible k-points): 11 s on 4 vCPUs (AMD EPYC).", "Together these used 8.5 vCPU-minutes."]}}